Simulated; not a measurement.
{"formula": "LaPI", "space_group": "C2/m", "property": "spin–orbit splittings at the band edges", "method": {"name": "r²SCAN with spin–orbit coupling", "program": "dft", "known_error": "In our tests on 11 semiconductors with no atom heavier than tellurium, r²SCAN's split-off energies were typically 5% under the measured ones (in Carrier and Wei, arXiv:cond-mat/0403409), while its gaps are usually too narrow, and its spin splittings have had only one test against measurement (Sakano et al., arXiv:1205.3005)."}, "notes": ["The bands, and so the gap, were made self-consistent with spin–orbit coupling, with no atom moved.", "The crystal has an inversion, which with time reversal keeps every level twofold, so no band's spins are split.", "Coordinates of k are in the reciprocal axes of the conventional cell.", "The remaining notes are on the crystal's structure and ground state.", "The gap in r²SCAN+rVV10 is typically 20 to 30% too narrow, by our tests."], "structure": {"cell": {"a": 7.808, "b": 4.956, "c": 11.431, "beta": 107.02}, "sites": [["La", "4i", 0.1678, 0, 0.3299], ["P", "4i", 0.4409, 0, 0.5761], ["I", "4i", 0.2574, 0, 0.8507]], "relaxed_in": "r²SCAN+rVV10", "starting_structure": "a calculated one from the Alexandria database"}, "values": {"r²SCAN_gap_without_the_coupling_eV": 1.14, "r²SCAN_gap_with_the_coupling_eV": 1.14, "valence_top_at": "zone-boundary point k = (1, 0, 0)", "conduction_bottom_at": "zone-boundary point k = (1, 0, −0.5)", "valence_spin_splitting_meV": 0, "valence_spin_splitting_coefficient_α_eV_Å": 0, "conduction_spin_splitting_meV": 0, "conduction_spin_splitting_coefficient_α_eV_Å": 0}, "ground_state": {"method": "r²SCAN+rVV10", "program": "dft", "energy_above_hull_meV_per_atom": 70, "magnetic_order": "none"}, "notes_on_the_results": {"notes": ["Without the coupling, neither edge is a threefold level that lies clear of the other bands, so no split-off energy is given."]}, "run_times": {"this_property": ["r²SCAN single point, 2 runs (6 atoms): 10 s (42 k-points) and 19 s (192 k-points) on 4 vCPUs (Intel Xeon).", "r²SCAN single point with band energies, 2 runs (6 atoms, 42 k-points): 16 s (bands at 28 k-points) and 34 s (bands at 107 k-points) on 4 vCPUs (Intel Xeon).", "r²SCAN+SOC single point with band energies (6 atoms, 42 k-points, with a search for the band edges over many further k-points): 11 s on 16 vCPUs (Intel Xeon).", "Together these used 8.2 vCPU-minutes."]}}